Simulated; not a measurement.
{"formula": "FrNp2O7", "space_group": "P2/m", "property": "refractive index and optical absorption", "method": {"name": "r²SCAN by independent particles, moved to HSE06's gap, without excitons, local fields, phonons or spin–orbit coupling", "program": "dft"}, "notes": ["Optical spectrum by independent particles, in the DFT code with r²SCAN, without excitons, local fields, phonons or spin–orbit coupling. Every transition is moved up by 0.38 eV, which makes the least direct gap 0.49 eV, as in HSE06. That is also its band gap.", "The remaining notes are on the crystal's structure and ground state.", "Nearly all the compounds of Fr from which the hull is built are copies of like elements' compounds, so a missing competing phase is likelier than usual.", "A partly filled 5f shell has several states in r²SCAN, and a calculation can end in one that is up to 0.1 eV per atom above the lowest, with another gap and another ranking of the magnetic orders.", "The ground state's moments on neptunium are the spins alone, without the orbital moments that spin–orbit coupling brings. The real moments on neptunium, and their order, may be quite different, or they may vanish.", "r²SCAN puts the filled 5f levels of neptunium too high and the empty ones too low, so the real gap may be much wider than r²SCAN's, as it was by 1.5 to 2 eV in our tests of three dioxides.", "r²SCAN can choose the wrong magnetic order, or give one to a crystal that really has none."], "caution": "Some of these results are doubtful; see the notes after them.", "structure": {"cell": {"a": 6.699, "b": 4.178, "c": 7.033, "beta": 106.75}, "sites": [["Fr", "1a", 0, 0, 0], ["Np", "2n", 0.3846, 0.5, 0.6897], ["O", "1e", 0.5, 0.5, 0], ["O", "2m", 0.3843, 0, 0.6901], ["O", "2n", 0.1224, 0.5, 0.7084], ["O", "2n", 0.3444, 0.5, 0.3391]], "relaxed_in": "r²SCAN", "starting_structure": "a guess, made by putting other elements into another crystal's structure, with its cell estimated from like compounds, by learned potentials and a fit to DFT's volumes"}, "values": {"refractive_index_at_589_nm": null, "onset_of_direct_absorption_at_1_per_μm_eV": null}, "ground_state": {"method": "r²SCAN", "program": "dft", "energy_above_hull_meV_per_atom": 58, "magnetic_order": "antiferromagnetic"}, "notes_on_the_results": {"notes": ["The unshifted direct gap is under 0.15 eV. The dipoles grow as one over that gap, and a shift doesn't shrink them, so the absorption near the edge can be far too high. So none of the figures in these notes is given as a value.", "The transition across r²SCAN's least direct gap is forbidden or nearly so: its Kane energy 2|p|²/m is under 0.01 eV. No transition at that point up to 3.0 eV higher has a mean Kane energy of 1 eV. But absorption is strong just above that gap, from transitions at other k-points, so this one doesn't describe the edge, which is given no Kane energy.", "Averaged over polarisations, absorption reaches 1 per μm (10⁴ cm⁻¹) at 0.49 eV, which is at the band gap of 0.49 eV, and 10 per μm at 0.49 eV. At 589 nm (2.10 eV) it is 0.26 per μm.", "Some polarisation reaches 1 per μm at 0.49 eV, but from 0.89 to 2.26 eV none does, and only at 2.47 eV do they all. So no spread is given. The first polarisation lies at 25° from c and the last along a, 46° apart. In between, the strongest absorption falls back to 0.00 per μm, at 0.78 eV.", "Up to 7 eV, the mean ε₂, smoothed by 0.1 eV, has peaks of 4.6 at 2.8 eV, 3.0 at 4.2 eV and 3.6 at 5.5 eV.", "With the ions held, the mean permittivity is 8.79 in the static limit, for a long-wave index of 2.96 and a birefringence of 1.948. At 589 nm the mean refractive index is 2.56 (2.21 along a, 2.50 perpendicular to the ab plane and 2.92 along b), with a birefringence of 0.705. That photon's energy lies above the direct gap, so the index there is the real part of a complex one, and can change fast with the wavelength. The mean index rises by 0.2501 from 656 to 486 nm, for an Abbe number of 6.3, which doesn't count, since the crystal absorbs at or near those wavelengths.", "Sunlight (AM1.5G) offers 66.8 mA/cm² above the band gap of 0.49 eV, of which a film 500 nm thick on a mirror, with no reflection at its front, absorbs 19.2. With only the radiative loss of a perfect absorber with that gap, the film's efficiency would be 3.6%.", "The shift exceeds the gap that it corrects, so the strength of the absorption near the edge is uncertain. In a magnet one shift for all transitions is crude, and those within an ion's own shell, which colour many such crystals, are missing. With Np, spin–orbit coupling could lower the edge by anything from almost nothing to about 1.2 eV, and no value from this spectrum is corrected for that. If p, d or f levels of Np form a band edge, spin–orbit coupling mixes them, which can brighten a weak or forbidden transition, though not one that parity forbids, and can shrink the spread between polarisations. r²SCAN misplaces the f levels of Np, so the transitions from or to them are unreliable."], "on_the_method": {"known_error": "Our tests don't cover a spectrum that fails its checks."}}, "run_times": {"this_property": ["HSE06 single point with band energies, 3 runs (20 atoms, 16 k-points, spin-polarised): from 8.2 min to 12 min (both of those: bands at 7 k-points) on 32 vCPUs (Intel Xeon), summing to 29 min.", "PBEsol+U single point, 2 runs (20 atoms, 9 k-points, spin-polarised): 30 to 46 s each on 4 vCPUs (Intel Xeon).", "PBEsol+U search for the lowest filling of the orbitals (20 atoms, 9 k-points, spin-polarised, light settings): 3.5 min on 4 vCPUs (Intel Xeon).", "r²SCAN single point with independent-particle optics, 2 runs (20 atoms, 240 k-points, spin-polarised): 96 s (1 k-point for the optics, 73 empty bands) and 31 min (122 empty bands, k·p interpolation between the k-points) on 16 vCPUs (Intel Xeon).", "Together these used 25 vCPU-hours."]}}